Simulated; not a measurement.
{"formula": "FeTi5N6", "space_group": "C2/m", "property": "plasma frequency and Fermi velocity", "method": {"name": "r²SCAN", "program": "The DFT code and BoltzTraP2 26.3.1", "known_error": "In our tests on 28 metals, its plasma frequencies missed the measured ones by 13% in the median and were mostly too high, most of all in the magnets Fe and FeSn, at 1.7 and 2.6 times the measured."}, "notes": ["BoltzTraP2 interpolated the bands from 1459 irreducible k-points. The sums over the Fermi surface are at 300 K, without spin–orbit coupling. The plasma frequency is Drude's, unscreened. All electrons are taken to have one mean free path λ, which isn't calculated. Correlations that make electrons heavier are left out.", "These are the figures of the magnetic order that is given, and can change much with that order.", "The remaining notes are on the crystal's structure and ground state.", "r²SCAN can give a metal moments that are too large, or that the real one lacks, and can choose the wrong order."], "caution": "The crystal's structure or ground state is in some doubt; see the notes after the results.", "structure": {"cell": {"a": 5.184, "b": 8.972, "c": 5.185, "beta": 109.52}, "sites": [["Fe", "2a", 0, 0, 0], ["Ti", "2d", 0, 0.5, 0.5], ["Ti", "4g", 0, 0.3348, 0], ["Ti", "4h", 0, 0.1621, 0.5], ["N", "4i", 0.2547, 0, 0.7479], ["N", "8j", 0.2457, 0.3305, 0.7453]], "relaxed_in": "r²SCAN", "starting_structure": "a calculated one from the Alexandria database"}, "values": {"plasma_frequency_eV": 4.51, "rms_fermi_velocity_1e5_m_per_s": 4.34, "resistivity_times_mean_free_path_1e-16_ohm_m2": 11.3, "lowest_plasma_frequency_eV": 3.73, "highest_plasma_frequency_eV": 4.98, "resistivity_times_mean_free_path_along_best_axis_1e-16_ohm_m2": 9.18, "resistivity_times_mean_free_path_along_worst_axis_1e-16_ohm_m2": 15.6, "spin_polarisation_of_current_percent": -8}, "ground_state": {"method": "r²SCAN", "program": "dft", "energy_above_hull_meV_per_atom": 34, "magnetic_order": "ferromagnetic", "kind_of_order_is_decided_in_this_method": false}, "notes_on_the_results": {"notes": ["The plasma frequency is 4.98 eV at 4° from [101], 4.72 along b and 3.73 at 4° from [10−1], with a root mean square of 4.51.", "The resistivity times λ is 9.18 × 10⁻¹⁶ Ω m² along [101], 10.8 along b and 15.6 along [10−1], with a harmonic mean of 11.3.", "The mean plasma frequency is 3.06 eV for the majority spin and 3.31 eV for the minority spin, which add in squares. In these sums the two spins have 0.20 and 0.20 states per eV and atom, with root-mean-square velocities of 4.17 and 4.50 × 10⁵ m/s. With one relaxation time, the current's spin polarisation is 8%, in favour of the minority spin.", "The remaining notes are on the crystal's structure and ground state.", "The magnetic order is undecided, since the lowest states are too close to rank with confidence."]}, "run_times": {"this_property": ["r²SCAN single point with band energies, 6 runs (12 atoms, 768 k-points, spin-polarised): from 23 s (bands at 205 k-points) to 38 s (bands at 730 k-points) on 16 vCPUs (AMD EPYC), summing to 3.0 min.", "BoltzTraP2, band interpolation and Boltzmann transport, 3 runs (12 atoms, 10 bands): from 12 s (553 irreducible k-points) to 21 s (1,459 irreducible k-points) on 4 vCPUs (AMD EPYC), summing to 46 s.", "Together these used 50 vCPU-minutes."]}}